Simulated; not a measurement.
{"formula": "Mn2HfSnO6", "space_group": "R3", "property": "magnetocrystalline anisotropy and orbital moments", "method": {"name": "r²SCAN with spin–orbit coupling, in the projected form, by second variation, without the spins' canting", "program": "dft", "known_error": "On insulators with first-row d³ or high-spin d⁵ ions in our tests, it missed the measured anisotropy by up to 0.35 meV per magnetic atom. On eight of those in the DFT code, second variation missed by up to 0.13 meV, which was half of that crystal's measured value, and gave the wrong sign for one with a tiny anisotropy. r²SCAN has no unique form for spins that can tilt. On 60 random magnets with small cells, in the DFT code but with older PAW data and coarser k-meshes, the spin–orbit part in its multicollinear form, which we trust less, differed from the projected form's by a median of 21%, and had the other sign for 6."}, "notes": ["With so heavy an element, second variation can be a third off a self-consistent result.", "The anisotropy is for 0 K, and includes the dipolar energy. We haven't tested the orbital moments against measurements.", "The remaining notes are on the crystal's structure and ground state.", "In our tests on oxides of divalent Mn or Ni, the gap in r²SCAN with a U was mostly too narrow, by up to 1.8 eV.", "r²SCAN+U can choose the wrong magnetic order, or give one to a crystal that really has none."], "caution": "Some of these results are doubtful; see the notes after them.", "values": {"anisotropy_constant_MJ_per_m3": -0.13, "anisotropy_energy_meV_per_magnetic_atom": -0.048, "easy_plane_at_right_angles_to": "c", "direction_is_clear_of_the_known_error": false, "orbital_moments_μB": {"spins along c": {"Mn2": 0.002}, "spins along a": {"Mn2": 0.002}}}, "structure": {"cell": {"a": 5.393, "c": 14.23}, "sites": [["Mn", "3a", 0, 0, 0], ["Mn", "3a", 0, 0, 0.4967], ["Hf", "3a", 0, 0, 0.2174], ["Sn", "3a", 0, 0, 0.7154], ["O", "9b", 0.0494, 0.6961, 0.2873], ["O", "9b", 0.0486, 0.3509, 0.7862]], "relaxed_in": "r²SCAN+U (U = 1.7 eV on Mn)", "starting_structure": "a calculated one from the Alexandria database"}, "ground_state": {"method": "r²SCAN+U", "program": "dft", "energy_above_hull_meV_per_atom": 21, "magnetic_order": "ferrimagnetic"}, "notes_on_the_results": {"notes": ["In the calculated order, spins are opposed in all of the Mn1–Mn2 pairs at 3.89 Å and in all at 3.94 Å. An element's sites are numbered as they come in the structure. The real crystal's pattern can be another.", "Spin–orbit coupling is added to the collinear state by second variation. In r²SCAN the spin moments within atomic spheres are Mn1 4.14, Mn2 −4.13 μB. This calculation leaves out the U, so its moments and gap differ from the ground state's. Without spin–orbit coupling, and on a rough k-mesh, the gap is about 2.2 eV.", "The spins come out lying in the plane at right angles to c. Along c they cost 0.048 meV per magnetic atom more, so K = −0.127 MJ/m³. K is less than semilocal functionals usually miss by in an insulator, so which direction is easier isn't settled.", "In meV per magnetic atom, the energy along a less that along c is made of −0.0340 from spin–orbit coupling in second variation and −0.0135 from the dipolar fields between the atoms (without a sample's shape). Half the change in each element's spin–orbit energy is Mn −0.0152, Hf −0.0171, Sn −0.0065, O +0.0039. That splits what two elements cause together equally between them, and would add up to the first part if second order were exact.", "Orbital moments are means over a site's atoms, projected on orthogonalised (Löwdin) atomic orbitals, in second variation, and positive where parallel to the atom's spin.", "The dipolar part is summed over the spin density of the run without spin–orbit coupling. It leaves out each atom's field on itself, taking an atom to be all the points that lie nearest to it. With touching spheres as the atoms, it would be −0.0021 meV per magnetic atom, in place of −0.0135.", "In its projected form, r²SCAN sees the spin density only along the direction that is being tested, so a tilt of the spins away from that direction has no exchange field. Symmetry lets the spins cant when they lie along some of these directions. The projected form leaves out the energy of that canting, which can exceed the whole anisotropy, and reverse its sign. Second variation in the multicollinear form, which includes canting but can also give an ion a false anisotropy, above all one of spin ½, would make the whole energy along a less that along c −0.058 meV per magnetic atom, in place of −0.048.", "The finest k-mesh has 784 points, with a smearing of 0.05 eV. The directions are compared by their free energies at that smearing. The PAW data and the cutoff, of 594 eV, are the defaults of the DFT code.", "The remaining notes are on the crystal's structure and ground state.", "Its opposed Mn moments are equal, as in an antiferromagnet, and it counts as ferrimagnetic only because no symmetry relates their sites."]}, "run_times": {"this_property": ["r²SCAN single point (10 atoms, 98 k-points, spin-polarised): 17 s on 4 vCPUs (Intel Xeon).", "NumPy and SciPy, dipolar sum over the spin density: 7 s on 4 vCPUs (Intel Xeon).", "r²SCAN single point with force-theorem magnetic anisotropy, continued from the converged state, 3 runs (10 atoms, 98 k-points, spin-polarised): from 37 s to 2.7 min (784-point k-mesh for the non-self-consistent bands) on 4 vCPUs (Intel Xeon), summing to 5.5 min.", "Together these used 24 vCPU-minutes."]}}